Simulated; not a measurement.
{"formula": "MgZrN2", "space_group": "I4_1/amd", "property": "point defect", "of": {"defect": "Nb on Zr's site"}, "method": {"name": "DD-RSH-CAM supercell at one k-point, with the atoms held where r²SCAN left them after a search in PBEsol, and corrected for its size", "program": "VASP 6.6.1, with our DFT code for the band gap and the permittivities, and pydefect 0.10.1 for the correction", "known_error": "Seventeen donors' levels were 0.19 eV from measured ones on average, but the six deeper than 0.1 eV were 0.4 off and the worst 1.7."}, "notes": ["Charges from +1 to −1 were calculated, in a supercell of 80 atoms whose images lie 10.0 Å apart. There, at one mean-value k-point, away from Γ, VASP relaxed ten defect structures with PBEsol, and then, with r²SCAN, the best at each charge that the defect held. A relaxation stops, often at its first step in the second functional, once it is predicted to gain under 4 meV more in the first or 8 meV in the second, and that gain is counted. One that runs out of steps may have up to 50 meV left. The size correction (after Kumagai and Oba) uses a static permittivity of 42 to 56 by axis.", "Only the nearest neighbours are listed, so longer bonds may be left out.", "A shallow level's depth isn't the hybrid's own, since the model takes its mass and permittivity from the study in r²SCAN."], "caution": "Some of these results are doubtful; see the notes after them.", "values": {"host_band_gap_eV": 1.75, "stable_charges": [1, 0], "transition_levels": [{"charges": "+1/0", "above_valence_band_eV": 1.75, "below_conduction_band_eV": 0.0, "kind": "shallow donor"}]}, "structure": {"origin_choice": 2, "cell": {"a": 4.457, "c": 9.209}, "sites": [["Mg", "4a", 0, 0.75, 0.125], ["Zr", "4b", 0, 0.25, 0.375], ["N", "8e", 0, 0.25, 0.1347]], "relaxed_in": "r²SCAN", "starting_structure": "a calculated one from the Materials Project"}, "ground_state": {"method": "r²SCAN", "program": "our DFT code", "energy_above_hull_meV_per_atom": 0, "magnetic_order": "none"}, "notes_on_the_results": {"notes": ["VASP then ran DD-RSH-CAM on two of the defect's structures and on the perfect cell, with the atoms held. Those are the states that were stable in r²SCAN or might become so, with any other spin that lay lowest in PBEsol but that neither of the two could hold, and the hybrid hasn't tested any other charge. The valence-band top is the perfect cell's highest level, moved by r²SCAN's step from its k-point to the true top, and the gap of 1.7 eV is DD-RSH-CAM's by our DFT code. DD-RSH-CAM's share of exact exchange falls from 100% at short range to 12% at long range, which is the inverse of the crystal's electronic permittivity, and is half way between at 0.3 Å. Where a band edge is made of d levels whose shell isn't full, DD-RSH-CAM's gap can be far too wide: by 1 to 3 eV in the monoxides from MnO to NiO (Liu et al., 2020, J. Phys.: Condens. Matter 32, 015502). In our tests it is 0.7 eV too wide in TiO₂, whose shell is empty, and in LiCoO₂, whose cobalt has no moment, it is 6.5 eV where HSE06 gives 4.2.", "As the Fermi level rises through the gap, the defect's charge goes from +1 to 0. (+1/0) is shallow: no deeper state of its electron was found, and a hydrogen-like model with a calculated band mass of 0.29 free-electron masses binds it by under 0.01 eV. No negative state was found to be stable in the gap.", "Counting from the valence-band top, the study from r²SCAN's energies, in HSE06's gap of 1.6 eV, has (+1/0) shallow, under 0.01 eV from the conduction-band bottom by a hydrogen-like model.", "At a charge of +1, it has 6 N at 2.14 to 2.19 Å, where Zr had 6 N at 2.22 Å.", "Where Nb has a partly filled d or f shell, its levels are less sure, since its structures and spins come from semilocal functionals, and a hybrid too can misplace such a shell. At a charge of −1 the extra electrons spread widely from each of the search's usual starting structures that settled in PBEsol, whose conduction band lies too low. So four distorted starting structures were relaxed again at a k-point where that band lies 0.55 eV higher. The lowest structure that kept those electrons localised was relaxed in r²SCAN at the usual k-point, and kept them there too.", "The remaining notes are on the crystal's structure and ground state.", "At its size, the gap in r²SCAN is typically 20 to 40% too narrow, by our tests, and can be under half the real one."]}, "run_times": {"this_property": ["Our DFT code, r²SCAN DFPT permittivity and Born charges with their ground state (8 atoms, 245 k-points, 980-point k-mesh for the density and further k-points of its own for the field's response): 16 s on 16 vCPUs (AMD EPYC).", "Our DFT code, RPA@r²SCAN dielectric matrix at one q-point with its ground state (8 atoms, 9 k-points, 821 empty bands, 150 eV screening cutoff): 11 s on 4 vCPUs (AMD EPYC).", "Our DFT code, DD-RSH-CAM single point (8 atoms, 147 k-points): 6.7 min on 16 vCPUs (AMD EPYC).", "Our DFT code, r²SCAN single point (8 atoms, 5×5×5 k-mesh): 2 s on 4 vCPUs (AMD EPYC 9R45).", "Our DFT code, HSE06 single point (8 atoms, 147 k-points): 9.7 min on 16 vCPUs (Intel Xeon).", "Our DFT code, r²SCAN single point with band energies (8 atoms, 245 k-points, bands at 4 k-points): 4 s on 4 vCPUs (Intel Xeon 6975P-C).", "Our DFT code, r²SCAN DFPT Γ-point phonons, permittivity and Born charges with their ground state (8 atoms, 245 k-points, 980-point k-mesh for the density and further k-points of its own for the field's response): 32 s on 16 vCPUs (Intel Xeon).", "pydefect, finite-size charge corrections, 13 runs: 2 to 3 s each on 4 vCPUs, summing to 29 s.", "Its runs, timed or not, include those on the perfect crystal, and the semilocal search for the defect's structures."]}}